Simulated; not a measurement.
{"reaction": "Ni(acac)2 + HF → NiF(acac) + Hacac", "what": "Exchange of acac in bis(acetylacetonato)nickel with HF, in the gas", "ligands": {"acac": "acetylacetonato"}, "about": "Each species is calculated as one uncharged molecule in vacuum, in its lowest form found, whatever its form in a real solid, liquid or vapour. Molecules are chosen to fill series, and some have never been made.", "series": ["Exchange of acac in M(acac)2 with HF, in the gas", "Exchange of X in NiX2 with HF, in the gas", "Exchange of acac in Ni(acac)2 with a co-reactant, in the gas"], "method": {"program": "The DFT code, in Gaussian basis sets, with all electrons and scalar relativity (X2C).", "structures": "Shapes, conformers and spins were searched with the learned potential OrbMol-v2. The lowest few of each spin were then relaxed in PBE0-D3(BJ), which also gave the harmonic vibrations. That used x2c-TZVPPall on C and H, and the energies' basis on other atoms.", "energies": "Single points on those structures, each with a search for lower electronic states, in x2c-TZVPPall (quadruple zeta from K on) with added diffuse functions, and with no counterpoise correction. Open shells are unrestricted, and so is a singlet where that lowers it. Each species has the spin that is lowest in ωB97M-V, which is the main method. ωB97M(2) is a double hybrid. Its second-order term can fail badly for a partly filled d shell, above all in the first row.", "CCSD(T)": "On restricted Hartree–Fock orbitals, in x2c-TZVPPall, plus MP2's change on going to x2c-QZVPPall with added diffuse functions. Hf to Hg instead have cc-pwCVTZ-PP and cc-pwCVQZ-PP, with core potentials. The valence is correlated, with any shells just under it, and the rest is frozen. It isn't extrapolated to a complete basis.", "thermal_terms": "An ideal gas at 1 bar, of rigid rotors with PBE0-D3(BJ)'s unscaled harmonic vibrations. The entropy of modes under about 100 cm⁻¹ is damped by Grimme's formula. Only one conformer counts, so entropies and free energies of floppy molecules are rough. All the methods share these terms, and the spin–orbit shift.", "charges_and_bond_orders": "Intrinsic charges and spin populations come from the DFT code's own form of intrinsic atomic orbitals, and bond orders are Wiberg–Mayer indices in similar orbitals.", "spin_orbit_coupling": "Only degenerate radicals' first-order lowering is counted, from their PBE0 orbitals, or for a free atom from the DFT code's built-in PBE atom."}, "check_against_measurements": "This reaction counts as unchecked, as the check had too few cases like it. On 30 measured exchange enthalpies (nearly all the mean, per ligand, of replacing all of a centre's halides, methyls or hydrides with HF or water), ωB97M-V is off by a mean of 5 kJ/mol (11%), and passes the marks that were set beforehand.", "check_of_the_search": "Of 139 random reactions that were searched again, with 2.5 times the effort and other random starts, 0 of 263 species and 2 of 32 saddles came out over 4 kJ/mol lower. The largest fall in a barrier was 41 kJ/mol (13%). The reaction enthalpies moved by a mean of 0.1 kJ/mol (0.04%). That leaves out 1 whose repeat hadn't ended.", "doubts": ["Some of these results are doubtful; see the notes after them."], "products_less_reactants": {"enthalpy_at_298_K_kJ_per_mol": {"ωB97M-V": 75.1, "PBE0-D3(BJ)": 69.2, "r²SCAN-D4": 95.8, "ωB97M(2)": 122.2, "CCSD(T)": 102.8}, "agreement": "The 5 values agree on its sign. They span 53 kJ/mol, or 71% of ωB97M-V's.", "its_parts_kJ_per_mol": {"ωB97M-V electronic energy": 75.7, "spin–orbit shift": 0.0, "PBE0-D3(BJ) zero-point energy": 2.3, "heating to 298 K": -3.0}, "PBE0-D3(BJ)_entropy_at_298_K_J_per_mol_K": 92, "ωB97M-V_Gibbs_energy_at_1_bar_kJ_per_mol": {"298 K": 48, "500 K": 28, "700 K": 10}, "D3(BJ)_dispersion's_part_of_PBE0's_value_kJ_per_mol": 9.2}, "barrier": {"path": "One step, in the reactant's spin, in which one molecule of the co-reactant binds to the centre, and passes a hydrogen to the leaving ligand's donor atom. No other mechanism was searched, and one may be faster. No saddle in the product's spin was searched, nor the crossing to it, so the real rate may be higher or lower by powers of ten. Any complex of the two reactants isn't calculated here. Where a Lewis acid meets a base such as NH3 or H2O, the barrier from their complex can be higher by 100 kJ/mol or more.", "search": "It's the lowest found in 40 tries with the learned potential OrbMol-v2, refined in PBE0-D3(BJ). Only the potential's own saddle, which lies close by, was followed downhill to both sides.", "check_against_measurements": "This kind of step is unchecked, as the check had no such case. A check on 9 measured activation energies (of β-hydride elimination from alkyls of B, Al and Ga, and of the decay of SiH4, Si2H6 and GeH4) missed its marks, as only 5 gave a saddle in PBE0. With ωB97M-V added for such saddles, 9 of the same cases give one, and ωB97M-V is off by a mean of 10 kJ/mol (6.3%), and most on Si2H6, whose saddle lies under its products. Its changes between like molecules are 83% off, and too few are clear for a verdict.", "notes": ["The saddle is a singlet, and leads to products of that spin or to their complex. Reaching the triplet product needs a change of spin, and a saddle in that spin may lie lower.", "In enthalpy the saddle lies below the separate products, so parting those takes more than this barrier."], "from_the_separate_reactants_to_the_saddle_without_tunnelling": {"enthalpy_at_298_K_kJ_per_mol": {"ωB97M-V": 32.4, "PBE0-D3(BJ)": 28.9, "r²SCAN-D4": 39.2, "ωB97M(2)": 62.9, "CCSD(T)": 61.6}, "agreement": "The 5 values agree on its sign. They span 34 kJ/mol, or 105% of ωB97M-V's.", "its_parts_kJ_per_mol": {"ωB97M-V electronic energy": 33.9, "spin–orbit shift": 0.0, "PBE0-D3(BJ) zero-point energy": 3.0, "heating to 298 K": -4.5}, "PBE0-D3(BJ)_entropy_at_298_K_J_per_mol_K": -127, "ωB97M-V_Gibbs_energy_at_1_bar_kJ_per_mol": {"298 K": 70, "500 K": 97, "700 K": 124}, "D3(BJ)_dispersion's_part_of_PBE0's_value_kJ_per_mol": -7.4}, "saddle_in_PBE0-D3(BJ)": {"imaginary_wavenumber_cm⁻¹": 114, "breaking": [{"bond": "F–H", "length_Å": 1.0, "order": 0.53}, {"bond": "Ni–O", "length_Å": 2.326, "order": 0.09}], "forming": [{"bond": "O–H", "length_Å": 1.419, "order": 0.25}, {"bond": "Ni–F", "length_Å": 2.09, "order": 0.15}], "moving_hydrogen's_intrinsic_charge_e": 0.44, "centre's_intrinsic_charge_e": 1.23, "atoms_Å": "Ni 0.000 0.000 0.000; C -0.545 -4.277 1.220; C -0.854 -2.915 0.677; O -0.241 -1.951 1.243; C -1.761 -2.795 -0.371; C -2.091 -1.621 -1.073; C -3.184 -1.688 -2.099; O -1.551 -0.491 -0.953; H -1.093 -5.069 0.712; H -0.772 -4.299 2.287; H 0.527 -4.457 1.120; H -2.262 -3.698 -0.689; H -3.949 -0.952 -1.845; H -3.638 -2.674 -2.165; H -2.776 -1.405 -3.071; C 2.864 -0.273 -2.989; C 2.257 0.037 -1.655; O 1.023 -0.231 -1.554; C 3.049 0.584 -0.646; C 2.559 0.932 0.615; C 3.475 1.546 1.627; O 1.363 0.773 0.997; H 3.922 -0.027 -3.030; H 2.727 -1.334 -3.206; H 2.330 0.284 -3.762; H 4.092 0.767 -0.857; H 3.073 2.514 1.932; H 3.496 0.913 2.517; H 4.486 1.674 1.248; F -1.205 0.160 1.700; H -0.939 -0.804 1.705"}}, "repeat_with_ωB97M-V's_structures": {"reaction": {"enthalpy_at_298_K_kJ_per_mol": {"ωB97M-V": 75.0, "PBE0-D3(BJ)": 71.1, "r²SCAN-D4": 98.9, "ωB97M(2)": 123.6}, "change_from_the_first_kJ_per_mol": {"ωB97M-V electronic energy": -1.1, "zero-point energy": 1.1}}, "barrier": {"enthalpy_at_298_K_kJ_per_mol": {"ωB97M-V": 31.5, "PBE0-D3(BJ)": 28.7, "r²SCAN-D4": 39.2, "ωB97M(2)": 62.8}, "change_from_the_first_kJ_per_mol": {"ωB97M-V electronic energy": -0.3, "zero-point energy": -0.8}}}, "rates": {"method": "Transition-state theory for this one path, with no tunnelling or recrossing, for a free precursor molecule in 100 Pa of the co-reactant. It's capped where the step or its reverse would outrun the collisions of hard spheres 5 Å across. Where the two bind by over about 90 kJ/mol, most of the precursor can be held as their complex, and reacts more slowly than this. No saddle in the product's spin was searched, nor the crossing to it, so the real rate may be higher or lower by powers of ten. It's the forward rate alone, in the high-pressure limit, so a small molecule at a reactor's pressure can be far slower, and a surface far faster. The rates aren't checked against measurements, and an error of 10 kJ/mol changes one 8-fold at 300 °C. The methods share their entropies, whose error can be tenfold too, and isn't in the spread.", "200 °C": {"log10_of_the_rate_per_s": {"ωB97M-V": -0.3, "PBE0-D3(BJ)": 0.1, "r²SCAN-D4": -1.1, "ωB97M(2)": -3.7, "CCSD(T)": -3.6}, "spread_across_methods_in_powers_of_ten": 3.8, "in_ωB97M-V": {"set_by": "the saddle", "ΔH_kJ_per_mol": 31, "log10_of_the_prefactor_of_exp(−ΔH/RT)_per_s": 3.1}}, "300 °C": {"log10_of_the_rate_per_s": {"ωB97M-V": 0.3, "PBE0-D3(BJ)": 0.6, "r²SCAN-D4": -0.3, "ωB97M(2)": -2.5, "CCSD(T)": -2.4}, "spread_across_methods_in_powers_of_ten": 3.1, "in_ωB97M-V": {"set_by": "the saddle", "ΔH_kJ_per_mol": 31, "log10_of_the_prefactor_of_exp(−ΔH/RT)_per_s": 3.1}}, "400 °C": {"log10_of_the_rate_per_s": {"ωB97M-V": 0.8, "PBE0-D3(BJ)": 1.0, "r²SCAN-D4": 0.2, "ωB97M(2)": -1.6, "CCSD(T)": -1.5}, "spread_across_methods_in_powers_of_ten": 2.6, "in_ωB97M-V": {"set_by": "the saddle", "ΔH_kJ_per_mol": 31, "log10_of_the_prefactor_of_exp(−ΔH/RT)_per_s": 3.2}}}, "species": [{"species": "Ni(acac)2", "name": "bis(acetylacetonato)nickel", "formula": "C10H14NiO4", "spin": "singlet", "⟨S²⟩_in_ωB97M-V": 0.188, "spins_tried": ["singlet", "triplet"], "electronic_energies_of_other_low_spins_over_this_one_kJ_per_mol": {"triplet": {"ωB97M-V": 3.9, "PBE0-D3(BJ)": 0.8, "r²SCAN-D4": 22.3, "ωB97M(2)": 45.3}}, "starts_relaxed": {"by the learned potential": 66, "by DFT, until clearly higher": 3}, "in_PBE0-D3(BJ)": {"bonds_to_the_centre": [{"ligand": "acac", "count": 2, "binds": "by 2 of its 2 possible donor atoms", "distances_Å": {"Ni–O": [1.856, 1.857]}, "sum_of_those_bonds'_orders": 0.74, "ligand's_intrinsic_charge_e": -0.55}], "angles_degrees": {"O–Ni–O": [86, 94, 180]}, "centre's_charge_e": {"intrinsic": 1.1, "Bader": 1.18}, "centre's_intrinsic_spin_population": 0.0, "dipole_moment_D": 0.0, "highest_filled_level_eV": -6.22, "orbital_gap_eV": 5.15, "zero_point_energy_kJ_per_mol": 597.7, "entropy_at_298_K_J_per_mol_K": 535, "strongest_harmonic_infrared_bands_[cm⁻¹,km/mol]": [[1455, 253], [1474, 139], [1516, 269], [1580, 781], [1645, 1052]], "atoms_Å": "Ni 0.000 0.000 0.000; C -1.939 -2.473 2.697; C -1.668 -1.755 1.410; O -0.634 -1.025 1.412; C -2.529 -1.920 0.326; C -2.327 -1.277 -0.894; C -3.289 -1.493 -2.022; O -1.368 -0.493 -1.153; H -2.831 -3.093 2.644; H -2.052 -1.740 3.498; H -1.077 -3.093 2.949; H -3.384 -2.570 0.436; H -3.713 -0.532 -2.320; H -4.092 -2.177 -1.754; H -2.748 -1.886 -2.884; C 1.942 2.467 -2.699; C 1.669 1.751 -1.412; O 0.634 1.024 -1.414; C 2.531 1.914 -0.328; C 2.328 1.274 0.894; C 3.291 1.492 2.022; O 1.368 0.493 1.155; H 2.842 3.075 -2.650; H 2.039 1.735 -3.503; H 1.087 3.101 -2.943; H 3.388 2.561 -0.439; H 2.751 1.900 2.878; H 3.703 0.530 2.331; H 4.101 2.165 1.749"}}, {"species": "HF", "name": "hydrogen fluoride", "formula": "HF", "smiles": "F", "spin": "singlet"}, {"species": "NiF(acac)", "name": "(acetylacetonato)fluoronickel", "formula": "C5H7FNiO2", "spin": "triplet", "⟨S²⟩_in_ωB97M-V": 2.006, "spins_tried": ["singlet", "triplet"], "electronic_energies_of_other_low_spins_over_this_one_kJ_per_mol": {"broken-symmetry singlet (a mixture of spins, with ⟨S²⟩ = 0.67 in ωB97M-V)": {"ωB97M-V": 40.6, "PBE0-D3(BJ)": 37.5, "r²SCAN-D4": 29.4, "ωB97M(2)": 23.9}}, "starts_relaxed": {"by the learned potential": 50, "by DFT, until clearly higher": 2}, "in_PBE0-D3(BJ)": {"bonds_to_the_centre": [{"ligand": "F", "count": 1, "distances_Å": {"Ni–F": 1.749}, "bond_order": 0.48, "relaxed_force_constant_N_per_m": 363, "ligand's_intrinsic_charge_e": -0.73}, {"ligand": "acac", "count": 1, "binds": "by 2 of its 2 possible donor atoms", "distances_Å": {"Ni–O": [1.877, 1.877]}, "sum_of_those_bonds'_orders": 0.7, "ligand's_intrinsic_charge_e": -0.61}], "angles_degrees": {"F–Ni–O": [128, 129], "O–Ni–O": [96]}, "centre's_charge_e": {"intrinsic": 1.33, "Bader": 1.31}, "centre's_intrinsic_spin_population": 1.7, "dipole_moment_D": 5.9, "highest_filled_level_eV": -7.42, "orbital_gap_eV": 5.05, "zero_point_energy_kJ_per_mol": 302.0, "entropy_at_298_K_J_per_mol_K": 434, "strongest_harmonic_infrared_bands_[cm⁻¹,km/mol]": [[655, 111], [1433, 299], [1474, 71], [1580, 466], [1639, 386]], "atoms_Å": "Ni 0.000 0.000 0.000; F 0.870 1.343 -0.706; C 0.521 -2.466 3.297; C -0.173 -1.630 2.270; O 0.576 -1.170 1.350; C -1.550 -1.417 2.361; C -2.304 -0.708 1.424; C -3.786 -0.601 1.589; O -1.830 -0.129 0.395; H 1.295 -1.866 3.779; H -0.163 -2.851 4.050; H 1.024 -3.297 2.800; H -2.074 -1.866 3.191; H -4.146 -1.127 2.470; H -4.061 0.454 1.655; H -4.275 -1.003 0.699"}}, {"species": "Hacac", "name": "acetylacetone (enol)", "formula": "C5H8O2", "smiles": "CC(=O)/C=C(/C)O", "spin": "singlet"}], "notes_on_the_results": {"doubts": ["ωB97M-V's reaction energy is 28 kJ/mol below CCSD(T)'s 103 (both electronic), so the main value is unsure.", "ωB97M-V's barrier is 29 kJ/mol below CCSD(T)'s 63 (both electronic), so the main value is unsure.", "In ωB97M-V, Ni(acac)2 is a mixture of spins (⟨S²⟩ is 0.19, against 0.00 for a pure singlet), and its energy isn't corrected for that.", "In ωB97M-V the triplet of Ni(acac)2 is only 4 kJ/mol higher, which is too little to be sure of its spin.", "In ωB97M-V, the saddle is a mixture of spins (⟨S²⟩ is 0.67, against 0.00 for a pure singlet), and its energy isn't corrected for that.", "The DFT code warned of Ni(acac)2 in r²SCAN-D4 (unstable start), so that method's value is less sure."]}, "run_times": ["search over shapes, conformers and spins, with the learned potential OrbMol-v2, 4 runs (2 to 29 atoms): 10 to 463 s each on 4 vCPUs (AMD EPYC).", "PBE0-D3(BJ) relaxations and vibrations, in the DFT code (29 atoms): 1,256 s on 16 vCPUs (AMD EPYC).", "single points in four functionals, with PBE0's charges and bond orders, in the DFT code, 6 runs (29 to 31 atoms): 294 to 892 s each on 16 vCPUs (AMD EPYC, Intel Xeon).", "PBE0-D3(BJ) relaxations and vibrations, in the DFT code, 2 runs (2 to 15 atoms): 4 to 47 s each on 4 vCPUs (AMD EPYC).", "single points in four functionals, with PBE0's charges and bond orders, in the DFT code, 4 runs (2 to 15 atoms): 6 to 73 s each on 4 vCPUs (AMD EPYC).", "PBE0-D3(BJ) relaxations and vibrations, in the DFT code (16 atoms): 531 s on 8 vCPUs (AMD EPYC).", "single points in four functionals, with PBE0's charges and bond orders, in the DFT code, 3 runs (16 atoms): 221 to 363 s each on 8 vCPUs (AMD EPYC).", "CCSD(T) in a triple-zeta basis, and MP2 in a quadruple-zeta one, in the DFT code, 2 runs (29 to 31 atoms): 113 to 194 s each on one H100.", "CCSD(T) in a triple-zeta basis, and MP2 in a quadruple-zeta one, in the DFT code (2 atoms): 3 s on 4 vCPUs (AMD EPYC).", "CCSD(T) in a triple-zeta basis, and MP2 in a quadruple-zeta one, in the DFT code (16 atoms): 79 s on one H200.", "CCSD(T) in a triple-zeta basis, and MP2 in a quadruple-zeta one, in the DFT code (15 atoms): 54 s on 16 vCPUs (AMD EPYC).", "search for the saddle point, with the learned potential OrbMol-v2 (31 atoms): 1,599 s on 4 vCPUs (AMD EPYC).", "PBE0-D3(BJ) saddle search and vibrations, in the DFT code (31 atoms): 510 s on 16 vCPUs (AMD EPYC).", "ωB97M-V relaxation and vibrations, in the DFT code (29 atoms): 680 s on 32 vCPUs (AMD EPYC).", "ωB97M-V relaxation and vibrations, in the DFT code (2 atoms): 7 s on 4 vCPUs (AMD EPYC).", "ωB97M-V relaxation and vibrations, in the DFT code (16 atoms): 643 s on 16 vCPUs (Intel Xeon).", "ωB97M-V relaxation and vibrations, in the DFT code (15 atoms): 200 s on 8 vCPUs (Intel Xeon).", "ωB97M-V saddle search, relaxations and vibrations, in the DFT code (29 atoms): 1,836 s on 32 vCPUs (Intel Xeon)."]}